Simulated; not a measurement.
{"formula": "Ti5Sb8", "space_group": "I4_122", "property": "relaxed structure and formation energy", "method": {"name": "r²SCAN", "program": "dft", "known_error": "On compounds other than oxides and halides in our tests, it missed measured formation enthalpies by 0.06 eV per atom and volumes by 1.6% on average. Its competing phases and elements may have used any of our builds. Put on one zero, their energies agreed within 0.13 meV per atom in nine of ten, but about one magnetic run in fifty ended in another state."}, "notes": ["A learned potential took the relaxation's first steps, and DFT finished it. No distortion of lower symmetry was looked for, except any that an order of spins or orbitals brings, so the crystal may be unstable against one.", "The values with spin–orbit coupling rest on a further run, with no atom moved. All the others leave it out.", "The hull is built from a list of measured and predicted phases of these elements, in the same method. Most of those were relaxed by a learned potential and then loosely by DFT, which in a few left the potential's cell as it was.", "In our tests the cohesive energies of 22 transition metals missed by 0.4 eV per atom on average, and a compound carries its elements' errors in proportion.", "The states at the Fermi level are averaged over about 0.1 eV.", "A label such as Ti1 counts that element's sites, in the structure's order.", "The formation energy is relative to ω-Ti (lower in r²SCAN than its usual form) and rhombohedral Sb.", "Our list of phases has no other structure of this formula, so none was compared."], "structure": {"cell": {"a": 6.51, "c": 26.373}, "sites": [["Ti", "4a", 0, 0, 0], ["Ti", "8c", 0, 0, 0.2037], ["Ti", "8c", 0, 0, 0.4017], ["Sb", "8d", 0.3282, 0.3282, 0], ["Sb", "8f", 0.1595, 0.25, 0.125], ["Sb", "16g", 0.1594, 0.7022, 0.9384]], "relaxed_in": "r²SCAN", "before_relaxation": {"source": "a calculated one from the Open Quantum Materials Database", "space_group": "I4_122", "cell": {"a": 6.517, "c": 26.383}, "sites": [["Ti", "4a", 0, 0, 0], ["Ti", "8c", 0, 0, 0.2036], ["Ti", "8c", 0, 0, 0.4018], ["Sb", "8d", 0.3271, 0.3271, 0], ["Sb", "8f", 0.158, 0.25, 0.125], ["Sb", "16g", 0.1594, 0.7029, 0.9383]]}}, "values": {"formation_energy_eV_per_atom": -0.444, "energy_above_hull_meV_per_atom": 19, "cohesive_energy_eV_per_atom": 3.81, "band_gap_eV": 0.0, "states_at_fermi_level_per_eV_per_atom": 0.45, "unenhanced_sommerfeld_coefficient_mJ_per_K2_per_mol_of_atoms": 1.06, "density_g_per_cm3": 7.21, "volume_Å3_per_atom": 21.49, "magnetic_order": "none", "formation_energy_with_spin_orbit_eV_per_atom": -0.442, "band_gap_with_spin_orbit_eV": 0.0, "states_at_fermi_level_with_spin_orbit_per_eV_per_atom": 0.45, "dimensions_of_bonding": 3, "is_polar": false, "nearest_neighbours_Å": {"Ti–Sb": 2.7}, "neighbours": {"Ti1": "6 Sb (4 at 2.73 and 2 at 3.02 Å) and 4 Ti at 3.48 Å", "Ti2": "8 Sb at 2.70 to 3.30 Å and 4 Ti (2 at 3.48 and 2 at 3.53 Å)", "Ti3": "8 Sb at 2.75 to 3.04 Å", "Sb1": "5 Ti (2 at 2.70, 1 at 3.02 and 2 at 3.04 Å) and 3 Sb (2 at 3.13 and 1 at 3.16 Å)", "Sb2": "4 Ti (2 at 2.83 and 2 at 2.84 Å) and 2 Sb at 3.27 Å", "Sb3": "5 Ti at 2.73 to 3.30 Å and 3 Sb (1 at 3.13, 1 at 3.27 and 1 at 3.35 Å)"}, "lowest_mixture_of_other_formulas": [{"formula": "TiSb2", "space_group": "I4/mcm", "share_of_atoms": 0.692, "formation_energy_eV_per_atom": -0.417, "structure_is_from": "the Materials Project"}, {"formula": "TiSb", "space_group": "P6_3/mmc", "share_of_atoms": 0.308, "formation_energy_eV_per_atom": -0.567, "structure_is_from": "the Materials Project"}], "energy_above_that_mixture_meV_per_atom": 19}, "notes_on_the_results": {"notes": ["No lower state came from starting with parallel or opposed spins."]}, "run_times": {"relaxation_and_ground_state": ["The learned potential PET-MAD, first guess at the structure, which DFT may not use (26 atoms): 13 s on 4 vCPUs (AMD EPYC).", "r²SCAN single point, 3 runs (26 atoms): from 40 s (64 k-points, light settings) to 90 s (25 k-points, spin-polarised) on 4 vCPUs (Intel Xeon), summing to 2.9 min.", "r²SCAN single point, 8 runs: from 27 s (26 atoms, 243 k-points) to 4.1 min (52 atoms, 32 k-points, spin-polarised, light settings) on 16 vCPUs (Intel Xeon), summing to 13 min.", "r²SCAN relaxation (26 atoms, 64 k-points, 7 steps): 35 s on 16 vCPUs (Intel Xeon).", "r²SCAN single point with band energies (26 atoms, 72 k-points, bands at 58 k-points): 74 s on 16 vCPUs (Intel Xeon).", "r²SCAN single point with density of states (26 atoms, 75 k-points, 600-point k-mesh for the density of states): 28 s on 16 vCPUs (AMD EPYC).", "r²SCAN+SOC single point with density of states (26 atoms, 75 k-points, 600-point k-mesh for the density of states): 3.0 min on 16 vCPUs (Intel Xeon).", "Together these used 5.2 vCPU-hours."]}}